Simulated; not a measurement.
{"formula": "ZnS", "space_group": "R3m", "property": "point defect", "of": {"defect": "N on S's site", "site": ["S", "3a", 0, 0, 0.3166]}, "method": {"name": "r²SCAN supercell at one k-point, searched from several starting structures in PBEsol, corrected for its size, and set against HSE06's band edges", "program": "VASP 6.6.1, with our DFT code for the band edges and the permittivity, and pydefect 0.10.1 for the correction", "known_error": "Twenty-four acceptors' levels were 0.26 eV from measured ones on average, and mostly too deep; formation energies were 0.5 eV off for Schottky and Frenkel pairs, nearly all in halides, and a like calculation of neutral oxygen vacancies was 0.8 eV off."}, "notes": ["The remaining notes are on the crystal's structure and ground state.", "The gap in r²SCAN is typically 20 to 30% too narrow, by our tests."], "caution": "Some of these results are doubtful; see the notes after them.", "values": {"host_band_gap_eV": 3.42, "stable_charges": [0, -1], "further_charges_may_be_stable": true, "transition_levels": [{"charges": "0/-1", "above_valence_band_eV": null, "below_conduction_band_eV": null}], "formation_energy_with_fermi_level_at_valence_band_top_eV": {"0": null, "-1": 3.17}, "formation_energy_with_fermi_level_in_mid_gap_eV": 1.46, "growth_for_these_energies": {"favours_the_defect": "most", "chemical_potentials_from_elements_at_0_K_eV": {"N": -1.03, "S": -1.96}, "in_equilibrium_with": ["N₂ gas at 1000 K and 1 bar", "elemental Zn"]}}, "structure": {"cell": {"a": 3.807, "c": 46.802}, "sites": [["Zn", "3a", 0, 0, 0], ["Zn", "3a", 0, 0, 0.1334], ["Zn", "3a", 0, 0, 0.2667], ["Zn", "3a", 0, 0, 0.4001], ["Zn", "3a", 0, 0, 0.5335], ["S", "3a", 0, 0, 0.0499], ["S", "3a", 0, 0, 0.1833], ["S", "3a", 0, 0, 0.3166], ["S", "3a", 0, 0, 0.45], ["S", "3a", 0, 0, 0.5834]], "relaxed_in": "r²SCAN", "starting_structure": "a measured one from the Crystallography Open Database"}, "ground_state": {"method": "r²SCAN", "program": "our DFT code", "energy_above_hull_meV_per_atom": 0, "magnetic_order": "none"}, "notes_on_the_results": {"notes": ["Charges from +3 to −1 were calculated, in a supercell of 70 atoms whose images lie 10.1 Å apart. There, at one k-point, VASP relaxed 15 defect structures with PBEsol, and then, with r²SCAN, the best at each charge that the defect held. A relaxation stops, often at its first step in the second functional, once it is predicted to gain under 4 meV more in the first or 8 meV in the second, and that gain is counted. One that runs out of steps may have up to 50 meV left. The size correction (after Kumagai and Oba) uses a static permittivity of 8.3 to 8.7 by axis. Of three sites it is on the one that is lowest at a charge of −1, by 0.01 and 0.02 eV in PBEsol. Its other charges were started only there, and on another site its levels may differ. Of the five sites that S has, only three were calculated.", "Aligned by the mean electrostatic potential, HSE06's valence-band top lies 0.46 eV below r²SCAN's, and its conduction-band bottom 0.19 eV above r²SCAN's, whose gap is 2.77 eV with the supercell's settings. Unless it is said below, a deep level stays put while those edges move, so its depth changes by that edge's shift.", "The level (0/−1) isn't settled: at a charge of 0, the search for a trapped hole found only one that has at most a quarter of its orbital on any one atom, and whose depth this method can't give. Such a carrier can still be a small polaron that one atom shares with its neighbours. By r²SCAN or r²SCAN+rVV10, with the self-interaction taken out, most that we examined had over two thirds of their orbital on seven atoms. Whatever that state's energy, the charges +1 and −1 cross 0.13 eV above the valence-band top and 3.29 eV below the conduction-band bottom, so the acceptor level is at least that deep.", "At a charge of −1, it has 4 Zn at 1.96 Å, where S had 4 Zn at 2.33 Å. At a charge of +1, it has 1 S at 1.83 Å and 3 Zn at 2.00 to 2.04 Å, where S had 4 Zn at 2.33 Å, and lies 1.1 Å off the site, and one S atom has moved 1.0 Å towards the defect's site.", "These further numbers aren't settled. A state at a charge of 0 isn't counted, since a carrier might trap itself more deeply. If it is counted, then by r²SCAN's own states, at +2, +1, 0 and −1, the metastable (0/−1) lies 0.12 eV above the valence-band top. A carrier in a wide orbital is counted from its band edge there, and moves with it from r²SCAN to HSE06. The energy of a hole in a wide orbital depends on the cell. At its one k-point, the perfect crystal's highest filled level lies 0.18 eV below the valence-band top. At a charge of 0 the search for a trapped hole found one that is bound by 0.51 eV, but only 21% of it lies on its leading atom. The distortion that traps the hole costs 0.22 eV, so that its light would peak at 2.69 eV.", "Whether a charge more positive than 0 is stable isn't known, since that turns on an energy that this method can't give.", "These numbers aren't settled, and are only for information. With the Fermi level at the valence-band top, the formation energy came out at 3.34 eV at a charge of +2, 2.90 eV at +1 and 3.01 eV or less at 0. A bound isn't a run's energy, but that of the next charge with a weakly bound carrier added.", "N₂ is taken as no richer than at 1000 K and 1 bar, and all else is at 0 K. With the Fermi level less than 0.25 eV below the conduction-band bottom its energy is below zero, so it would form until it had pushed the Fermi level back.", "Only the nearest neighbours are listed, so longer bonds may be left out. HSE06 often makes so wide a gap too narrow, by a few tenths of an eV or, in the widest, by over 2 eV, so levels may lie further from one edge or both than is given, and one just inside the true gap may be missed. The edges' error also passes into the formation energies of charged states, and of those with a shallow or localised carrier.", "Another form of this crystal is 2 meV per atom lower, so this one may be unstable to a distortion that this supercell can't hold."]}, "run_times": {"this_property": ["Our DFT code, r²SCAN single point (10 atoms, 64 k-points): 6 s on 4 vCPUs (Intel Xeon).", "Our DFT code, HSE06 single point (10 atoms, 64 k-points): 31 s on 16 vCPUs (Intel Xeon).", "Our DFT code, r²SCAN single point with band energies (10 atoms, 121 k-points, bands at 4 k-points): 17 s on 4 vCPUs (Intel Xeon).", "Our DFT code, r²SCAN DFPT Γ-point phonons, permittivity and Born charges with their ground state (10 atoms, 100 k-points, 240-point k-mesh for the field's response in a reduced basis): 8.2 min on 16 vCPUs (Intel Xeon).", "pydefect, finite-size charge corrections, 20 runs: 2 to 4 s each on 4 vCPUs (AMD EPYC), summing to 45 s.", "Its runs, timed or not, include those on the perfect crystal, and any on an element, but not those behind its hull of competing phases."]}}